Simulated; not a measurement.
{"material": "amorphous SiO₂/largely crystalline HfO₂ with an oxide layer of Y, at 10.9×10¹⁴ cations/cm²", "family": "thinner and thicker dipole layers between amorphous silica and largely crystalline hafnia", "design": {"dopant": "Y", "codopant": null, "share": 50, "cations": 12}, "added_cations_1e14_per_cm2": {"Y": 10.88}, "method": "Learned potentials made this structure. NEP89 quenched the two films, and PET-MAD relaxed them, and then, with every mass set to 25 u, melted the middle of the stack at 5000 K, held it at 3200 K for 4.5 ps, cooled it to 1400 K in 9 ps and then to 100 K, and relaxed it. r²SCAN at 500 eV (PAW, Γ point, dipole correction) then relaxed it for up to 12 steps, towards 0.12 eV/Å. Atoms tagged 0 stayed where the potentials put them, and those tagged 2 moved as one body. The undoped stacks' and crystalline oxides' values were calculated beforehand in the DFT code, with the same PAW files. A threshold shift is the vacuum step of a blank, which is the same stack with a layer of HfO₂, less this stack's. The blank's layer has as many cations as this one. What HSE06 adds to the blank is taken from a blank with eight. No cell was tested for whether bonds still join the silica to the hafnia.", "check_against_measurements": "At this dose the method failed its check. With La, Al and Y, mean shifts from the blank were 0.37 V off, where predicting no shift gives 0.29, though the three came out in the measured order. From the stack with no layer, which wasn't the check's zero, they were 0.20 V off. The measured values were interpolated or scaled from other doses, and the other elements and quantities are unchecked at this one. Measured with Y alone, in other stacks: −0.14 V for 0.1 nm of its oxide, and −0.22 V for 0.7 nm (Zheng et al., IEEE Transactions on Electron Devices, 2022).", "limits": "There is no silicon channel, gate metal or fixed charge, and the layer was put at the interface by hand. The potentials have no explicit long-range electrostatics. PET-MAD's energies favour large dipoles more than r²SCAN's do, so it probably exaggerates differences between layers. The slab's free faces can set its gap. The melt's height is fixed by an assumed volume for each oxide, which the added thickness mostly repeats.", "note": "This is one small glass. Its step scatters from glass to glass by 0.6 to 1.2 V, depending on the layer, so only the mean of many is a prediction. A state's shares are as the DFT code divides it among the atoms, and another division would give other shares.", "zero_of_the_shifts": "The blank only adds HfO₂ to HfO₂, which should shift nothing, yet its vacuum step lies 0.41 ± 0.05 V from that of the stack with no layer, for an unknown cause. So the zero of these shifts is unsure by about that much, and those from the blank were mostly more negative than the measured ones.", "threshold_shift_of_all_cells_V": {"mean": -0.667, "standard_error": 0.079, "cells": 128, "mean_from_the_stack_with_no_layer": -0.257}, "r2SCAN": {"vacuum_step_hafnia_less_silica_eV": -0.381, "slab_gap_eV": 4.275, "highest_filled_state_shares": {"Si": 0.0, "O": 0.95, "Hf": 0.04, "Y": 0.0}, "lowest_empty_state_shares": {"Si": 0.08, "O": 0.63, "Hf": 0.06, "Y": 0.24}, "threshold_shift_V": -1.416, "largest_force_left_eV_per_angstrom": 0.039, "dopants": {"Y": {"effective_coordination_number": 5.28, "oxygen_bond_angstrom": 2.273, "share_of_its_oxygens_on_Si": 0.51, "share_of_its_oxygens_on_Hf": 0.53}}, "Si_O_Si_bridges": 38, "oxygens_on_one_Si": 20, "O_O_bonds": 0}, "structure_from_the_learned_potentials": {"cell_angstrom": [10.5, 10.5, 31.0], "elements": "Si O Si O O O O Si Si Si O Si Si O O O O O Si O O O Si Si O O Si O O Si Si O Si O O O O O Si O O Si O O O O O Si Si O O O O Si Si O O O O O O Si Si O O O O Si O Si O O O Hf Hf O Hf Hf O Hf Hf O O O O O O O O O Hf Hf Hf O O O O O O O Hf Hf Hf Hf O O O O Hf O O O Hf O O Hf O O O O O Hf O O O O O Hf O O O O Hf O Hf Hf Hf Hf O O O O O Hf O O Y O Y Y O O Y O O O Y O O Y Y O Y O O O Y O O Y Y O O Y", "tags": "111110010000110110011101010101100001001110000101001011000001110010111011222111211211211111222111121211121212111112122212112122121112111112111221111111111111111111111111111111", "positions_angstrom": [[3.35, 7.625, 11.198], [6.269, 0.253, 20.172], [10.425, 3.961, 9.961], [4.212, 0.234, 14.545], [7.469, 0.374, 10.275], [4.228, 0.771, 6.15], [3.615, 0.023, 8.505], [0.282, 6.748, 10.318], [8.544, 1.323, 6.266], [1.654, 8.799, 6.771], [7.317, 7.693, 6.248], [6.32, 3.353, 6.302], [7.729, 5.135, 9.585], [7.036, 3.693, 10.019], [10.498, 6.438, 8.692], [7.858, 5.96, 10.936], [9.134, 4.371, 9.086], [3.289, 8.769, 6.601], [4.272, 9.977, 7.12], [9.908, 7.835, 11.081], [7.922, 10.466, 13.01], [9.561, 9.013, 14.321], [1.027, 1.058, 5.982], [5.696, 3.219, 9.246], [3.034, 5.487, 8.167], [4.732, 2.21, 9.999], [7.544, 6.204, 6.89], [7.877, 9.95, 15.884], [8.376, 9.32, 8.131], [2.123, 8.114, 15.586], [6.648, 3.078, 13.332], [3.107, 3.1, 7.276], [0.102, 6.146, 7.112], [7.594, 2.522, 5.718], [7.888, 10.376, 5.85], [6.336, 1.908, 12.21], [9.104, 5.886, 6.583], [1.35, 9.315, 8.312], [0.324, 1.107, 10.898], [9.95, 0.219, 9.869], [0.123, 5.22, 11.014], [2.081, 4.222, 7.812], [1.308, 1.248, 7.587], [0.946, 4.78, 6.804], [2.177, 1.953, 5.204], [10.302, 2.653, 10.947], [8.712, 1.345, 7.911], [4.352, 1.854, 14.6], [7.343, 9.203, 6.851], [6.665, 4.953, 6.31], [3.703, 4.855, 15.538], [1.139, 9.95, 5.723], [1.788, 7.183, 10.91], [3.887, 5.542, 9.55], [8.544, 0.18, 9.035], [5.803, 9.532, 7.242], [6.145, 2.661, 7.781], [0.892, 7.412, 6.462], [7.179, 6.339, 8.469], [5.849, 2.534, 14.715], [1.248, 3.682, 9.098], [6.908, 0.413, 11.824], [2.012, 0.276, 8.699], [4.918, 3.121, 5.466], [3.313, 4.863, 10.89], [10.025, 1.533, 5.622], [1.854, 0.956, 10.169], [7.968, 9.442, 14.32], [5.149, 4.728, 9.021], [3.613, 2.255, 5.976], [4.181, 7.145, 9.88], [5.55, 10.037, 11.93], [2.008, 9.639, 23.948], [9.014, 7.968, 25.078], [0.275, 5.531, 23.47], [0.227, 6.177, 21.444], [8.955, 2.579, 22.922], [9.972, 10.106, 16.431], [9.023, 4.542, 23.975], [4.018, 4.394, 20.255], [5.576, 9.305, 21.363], [7.264, 6.723, 25.206], [5.583, 3.115, 20.73], [8.955, 1.483, 21.034], [5.512, 1.575, 24.652], [2.091, 8.022, 13.984], [7.604, 6.196, 21.443], [5.762, 8.118, 19.816], [10.08, 10.07, 18.517], [3.709, 8.41, 15.957], [3.755, 0.24, 24.485], [7.256, 0.239, 24.496], [5.511, 7.976, 25.071], [3.56, 9.032, 21.475], [3.692, 3.702, 22.283], [7.551, 1.652, 18.232], [3.83, 1.249, 22.715], [3.766, 9.162, 25.788], [10.033, 5.828, 18.739], [9.014, 1.572, 24.668], [0.14, 0.611, 20.429], [1.614, 4.91, 15.837], [2.055, 2.483, 18.699], [3.774, 5.534, 23.468], [3.555, 6.115, 21.39], [2.013, 1.576, 24.65], [8.415, 3.933, 19.76], [2.003, 7.069, 23.271], [10.42, 4.484, 20.201], [7.096, 1.263, 22.727], [9.72, 8.002, 16.935], [1.977, 4.23, 19.959], [2.059, 2.409, 22.718], [5.525, 4.548, 23.965], [9.982, 4.817, 15.707], [0.253, 0.238, 24.495], [5.505, 7.068, 23.266], [3.764, 6.721, 25.209], [7.337, 4.65, 17.113], [0.26, 9.158, 25.796], [1.87, 1.588, 20.743], [7.247, 2.099, 20.105], [7.254, 9.16, 25.796], [0.213, 8.95, 20.889], [2.023, 4.546, 23.966], [0.265, 6.717, 25.215], [7.326, 3.65, 22.486], [7.279, 5.532, 23.468], [0.174, 3.608, 22.195], [1.645, 6.839, 16.422], [7.426, 9.038, 22.004], [5.513, 9.64, 23.936], [3.447, 0.034, 16.702], [2.04, 7.659, 19.211], [0.006, 7.849, 18.74], [8.831, 7.891, 21.48], [5.511, 2.684, 22.918], [2.01, 7.971, 25.076], [3.824, 2.028, 16.129], [8.549, 7.918, 19.467], [0.313, 1.023, 22.64], [9.017, 7.064, 23.27], [9.008, 9.635, 23.95], [2.208, 7.7, 21.241], [0.023, 2.486, 19.189], [8.38, 6.133, 13.932], [4.494, 8.8, 13.692], [3.646, 2.405, 13.242], [8.369, 6.423, 16.107], [0.517, 8.859, 12.636], [6.733, 8.37, 14.007], [8.201, 3.187, 13.555], [4.52, 7.584, 18.111], [1.502, 9.572, 16.05], [5.034, 5.497, 18.829], [4.933, 9.831, 17.722], [7.044, 9.611, 18.298], [3.164, 9.17, 11.691], [5.856, 4.476, 13.008], [9.172, 3.122, 17.364], [7.279, 5.96, 19.246], [1.375, 3.511, 17.149], [3.533, 4.706, 13.028], [9.906, 1.487, 16.203], [2.292, 0.602, 18.13], [0.572, 0.468, 12.316], [6.784, 6.461, 12.607], [1.486, 4.65, 13.848], [4.264, 6.942, 12.46], [9.779, 4.57, 13.484], [5.147, 3.921, 16.931], [6.659, 7.42, 17.409], [3.963, 3.136, 18.607], [3.904, 0.975, 11.424]]}, "structure_after_r2SCAN": {"cell_angstrom": [10.5, 10.5, 31.0], "elements": "Si O Si O O O O Si Si Si O Si Si O O O O O Si O O O Si Si O O Si O O Si Si O Si O O O O O Si O O Si O O O O O Si Si O O O O Si Si O O O O O O Si Si O O O O Si O Si O O O Hf Hf O Hf Hf O Hf Hf O O O O O O O O O Hf Hf Hf O O O O O O O Hf Hf Hf Hf O O O O Hf O O O Hf O O Hf O O O O O Hf O O O O O Hf O O O O Hf O Hf Hf Hf Hf O O O O O Hf O O Y O Y Y O O Y O O O Y O O Y Y O Y O O O Y O O Y Y O O Y", "tags": "111110010000110110011101010101100001001110000101001011000001110010111011222111211211211111222111121211121212111112122212112122121112111112111221111111111111111111111111111111", "positions_angstrom": [[3.327, 7.692, 11.081], [6.222, 0.345, 19.789], [10.422, 3.965, 9.91], [4.099, 0.338, 14.225], [7.401, 0.446, 10.164], [4.228, 0.771, 6.15], [3.615, 0.023, 8.505], [0.272, 6.756, 10.287], [8.544, 1.323, 6.266], [1.654, 8.799, 6.771], [7.317, 7.693, 6.248], [6.32, 3.353, 6.302], [7.749, 5.099, 9.542], [7.036, 3.674, 9.993], [10.498, 6.438, 8.692], [7.964, 5.889, 10.893], [9.139, 4.339, 9.01], [3.289, 8.769, 6.601], [4.272, 9.977, 7.12], [9.88, 7.846, 11.014], [7.883, 10.573, 12.839], [9.509, 9.074, 14.083], [1.027, 1.058, 5.982], [5.673, 3.243, 9.229], [3.034, 5.487, 8.167], [4.652, 2.267, 9.935], [7.544, 6.204, 6.89], [7.827, 10.042, 15.652], [8.376, 9.32, 8.131], [2.065, 8.12, 15.343], [6.57, 3.151, 13.192], [3.107, 3.1, 7.276], [0.102, 6.146, 7.112], [7.594, 2.522, 5.718], [7.888, 10.376, 5.85], [6.218, 1.957, 12.101], [9.104, 5.886, 6.583], [1.35, 9.315, 8.312], [0.304, 1.139, 10.895], [9.915, 0.2, 9.918], [0.132, 5.223, 10.954], [2.081, 4.222, 7.812], [1.308, 1.248, 7.587], [0.946, 4.78, 6.804], [2.177, 1.953, 5.204], [10.26, 2.673, 10.905], [8.712, 1.345, 7.911], [4.231, 1.95, 14.402], [7.343, 9.203, 6.851], [6.665, 4.953, 6.31], [3.64, 4.954, 15.314], [1.139, 9.95, 5.723], [1.776, 7.221, 10.811], [3.918, 5.598, 9.503], [8.544, 0.18, 9.035], [5.803, 9.532, 7.242], [6.145, 2.661, 7.781], [0.892, 7.412, 6.462], [7.179, 6.339, 8.469], [5.733, 2.623, 14.56], [1.259, 3.66, 9.086], [6.829, 0.487, 11.695], [2.012, 0.276, 8.699], [4.918, 3.121, 5.466], [3.31, 4.942, 10.816], [10.025, 1.533, 5.622], [1.816, 0.986, 10.138], [7.936, 9.521, 14.108], [5.19, 4.779, 8.994], [3.613, 2.255, 5.976], [4.172, 7.219, 9.766], [5.506, 10.07, 11.773], [1.965, 9.718, 23.535], [8.971, 8.046, 24.665], [0.232, 5.61, 23.057], [0.182, 6.248, 21.035], [8.912, 2.661, 22.521], [9.942, 10.2, 16.129], [8.981, 4.62, 23.563], [3.959, 4.47, 19.892], [5.53, 9.421, 21.001], [7.222, 6.801, 24.793], [5.552, 3.222, 20.346], [8.912, 1.546, 20.636], [5.469, 1.654, 24.24], [2.001, 7.879, 13.763], [7.567, 6.279, 21.066], [5.732, 8.213, 19.469], [9.998, 10.139, 18.178], [3.653, 8.45, 15.67], [3.712, 0.319, 24.072], [7.213, 0.318, 24.084], [5.469, 8.055, 24.659], [3.519, 9.122, 21.113], [3.654, 3.783, 21.892], [7.47, 1.772, 17.853], [3.794, 1.333, 22.308], [3.724, 9.241, 25.375], [9.988, 5.887, 18.338], [8.972, 1.65, 24.256], [0.108, 0.706, 20.043], [1.518, 4.982, 15.607], [2.035, 2.527, 18.346], [3.732, 5.613, 23.056], [3.495, 6.198, 20.993], [1.971, 1.654, 24.238], [8.388, 4.0, 19.394], [1.96, 7.147, 22.859], [10.384, 4.551, 19.816], [7.052, 1.342, 22.314], [9.692, 8.079, 16.586], [1.928, 4.311, 19.55], [2.018, 2.502, 22.33], [5.482, 4.627, 23.552], [9.925, 4.901, 15.459], [0.211, 0.316, 24.082], [5.462, 7.146, 22.853], [3.721, 6.799, 24.796], [7.288, 4.719, 16.8], [0.217, 9.236, 25.384], [1.844, 1.696, 20.373], [7.197, 2.179, 19.734], [7.211, 9.239, 25.384], [0.19, 9.013, 20.523], [1.981, 4.624, 23.554], [0.222, 6.795, 24.802], [7.286, 3.726, 22.083], [7.237, 5.611, 23.055], [0.135, 3.689, 21.793], [1.597, 6.903, 16.267], [7.38, 9.136, 21.626], [5.471, 9.719, 23.523], [3.343, 0.074, 16.432], [2.033, 7.748, 18.844], [-0.017, 7.885, 18.368], [8.791, 8.003, 21.094], [5.469, 2.767, 22.527], [1.968, 8.05, 24.664], [3.69, 2.063, 15.918], [8.517, 7.969, 19.092], [0.272, 1.102, 22.236], [8.974, 7.143, 22.857], [8.965, 9.714, 23.538], [2.157, 7.814, 20.868], [-0.008, 2.54, 18.827], [8.329, 6.19, 13.716], [4.523, 8.861, 13.542], [3.546, 2.554, 13.072], [8.322, 6.499, 15.858], [0.527, 8.901, 12.494], [6.72, 8.443, 13.796], [8.12, 3.222, 13.433], [4.467, 7.639, 17.811], [1.456, 9.612, 15.704], [4.997, 5.556, 18.469], [4.871, 9.903, 17.382], [6.994, 9.667, 17.945], [3.108, 9.229, 11.572], [5.814, 4.555, 12.845], [9.112, 3.18, 17.019], [7.238, 6.018, 18.911], [1.306, 3.495, 16.789], [3.478, 4.835, 12.95], [9.87, 1.562, 15.837], [2.183, 0.599, 17.863], [0.608, 0.543, 12.316], [6.752, 6.528, 12.424], [1.41, 4.7, 13.641], [4.268, 7.03, 12.318], [9.708, 4.609, 13.26], [5.142, 3.997, 16.667], [6.592, 7.495, 17.059], [3.927, 3.182, 18.284], [3.839, 1.029, 11.389]]}, "run_times": ["melt and quench of 2 cells with the learned potential PET-MAD, 64 runs (174 atoms): 2,222 to 5,512 s each on 4 vCPUs (AMD EPYC, Intel Xeon).", "r²SCAN relaxation, 128 runs (174 atoms): 111 to 937 s each on 16 vCPUs (AMD EPYC, Intel Xeon).", "HSE06 single point, 4 runs (174 atoms): 446 to 554 s each on 16 vCPUs (AMD EPYC)."]}